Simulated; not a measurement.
{"formula": "MgPd3Ag2", "space_group": "Cmmm", "property": "relaxed structure and formation energy", "method": {"name": "r²SCAN", "program": "dft", "known_error": "On alloys and other crystals with few anions or none in our tests, it missed measured formation enthalpies by 0.05 eV per atom and volumes by 1.5% on average. Its competing phases and elements may have used any of our builds. Put on one zero, their energies agreed within 0.13 meV per atom in nine of ten, but about one magnetic run in fifty ended in another state."}, "notes": ["A learned potential took the relaxation's first steps, and DFT finished it. No distortion of lower symmetry was looked for, except any that an order of spins or orbitals brings, so the crystal may be unstable against one.", "The hull is built from a list of measured and predicted phases of these elements, in the same method. Most of those were relaxed by a learned potential and then loosely by DFT, which in a few left the potential's cell as it was.", "In our tests the cohesive energies of 22 transition metals missed by 0.4 eV per atom on average, and a compound carries its elements' errors in proportion.", "The states at the Fermi level are averaged over about 0.1 eV.", "A label such as Pd1 counts that element's sites, in the structure's order.", "The formation energy is relative to hcp Mg, fcc Pd (ferromagnetic in r²SCAN, unlike the real metal; the moments lower that metal by about 10 meV per Pd atom) and fcc Ag.", "Our list of phases has no other structure of this formula, so none was compared."], "structure": {"cell": {"a": 4.455, "b": 13.378, "c": 6.398}, "sites": [["Mg", "4i", 0, 0.1626, 0], ["Pd", "4k", 0, 0, 0.2461], ["Pd", "8n", 0, 0.3296, 0.2376], ["Ag", "2b", 0.5, 0, 0], ["Ag", "2c", 0.5, 0, 0.5], ["Ag", "4j", 0, 0.1667, 0.5]], "relaxed_in": "r²SCAN", "before_relaxation": {"source": "a calculated one from the Alexandria database", "space_group": "Cmmm", "cell": {"a": 4.529, "b": 13.604, "c": 6.382}, "sites": [["Mg", "4i", 0, 0.1622, 0], ["Pd", "4k", 0, 0, 0.246], ["Pd", "8n", 0, 0.3292, 0.237], ["Ag", "2b", 0.5, 0, 0], ["Ag", "2c", 0.5, 0, 0.5], ["Ag", "4j", 0, 0.1665, 0.5]]}}, "values": {"formation_energy_eV_per_atom": -0.317, "energy_above_hull_meV_per_atom": 16, "cohesive_energy_eV_per_atom": 3.61, "band_gap_eV": 0.0, "states_at_fermi_level_per_eV_per_atom": 0.2, "unenhanced_sommerfeld_coefficient_mJ_per_K2_per_mol_of_atoms": 0.46, "density_g_per_cm3": 9.74, "volume_Å3_per_atom": 15.89, "magnetic_order": "none", "dimensions_of_bonding": 3, "is_polar": false, "nearest_neighbours_Å": {"Mg–Pd": 2.69, "Pd–Ag": 2.73}, "neighbours": {"Mg": "8 Pd (2 at 2.69 and 6 at 2.70 Å) and 4 Ag (2 at 3.11 and 2 at 3.20 Å)", "Pd1": "2 Mg at 2.69 Å, 6 Ag (2 at 2.73 and 4 at 2.76 Å) and 6 Pd (1 at 3.15, 4 at 3.19 and 1 at 3.25 Å)", "Pd2": "3 Mg at 2.70 Å, 5 Ag at 2.74 to 2.83 Å and 5 Pd (1 at 3.04, 2 at 3.08 and 2 at 3.19 Å)", "Ag1": "8 Pd (4 at 2.73 and 4 at 2.74 Å), 4 Mg at 3.11 Å and 2 Ag at 3.20 Å", "Ag2": "8 Pd (4 at 2.76 and 4 at 2.83 Å) and 6 Ag (4 at 3.15 and 2 at 3.20 Å)", "Ag3": "8 Pd (2 at 2.75, 2 at 2.76 and 4 at 2.79 Å), 4 Ag at 3.15 Å and 2 Mg at 3.20 Å"}, "shortest_distances_of_other_pairs_Å": {"Mg–Mg": 3.23}, "lowest_mixture_of_other_formulas": [{"formula": "PdAg3", "space_group": "P4/mmm", "share_of_atoms": 0.444, "formation_energy_eV_per_atom": -0.075, "structure_is_by_analogy": true}, {"formula": "MgPd2", "space_group": "Pnma", "share_of_atoms": 0.333, "formation_energy_eV_per_atom": -0.587, "structure_is_from": "the Materials Project"}, {"formula": "MgPd3", "space_group": "I4/mmm", "share_of_atoms": 0.222, "formation_energy_eV_per_atom": -0.471, "structure_is_from": "the Materials Project"}], "energy_above_that_mixture_meV_per_atom": 16}, "notes_on_the_results": {"notes": ["No lower state came from starting with parallel spins.", "Its electrons could fill whole bands, but these overlap the next by at least 1.64 eV."]}, "run_times": {"relaxation_and_ground_state": ["The learned potential PET-MAD, first guess at the structure, which DFT may not use (12 atoms): 17 s on 4 vCPUs (AMD EPYC).", "r²SCAN single point, 4 runs (12 atoms): from 13 s (48 k-points, spin-polarised) to 23 s (162 k-points, spin-polarised, light settings) on 4 vCPUs (AMD EPYC), summing to 70 s.", "r²SCAN single point (12 atoms, 480 k-points): 12 s on 16 vCPUs (AMD EPYC).", "r²SCAN relaxation, 2 runs (12 atoms): 13 s (192 k-points, 6 steps) and 18 s (480 k-points, 5 steps) on 16 vCPUs (AMD EPYC).", "r²SCAN single point with band energies (12 atoms, 216 k-points, bands at 214 k-points): 13 s on 16 vCPUs (AMD EPYC).", "Together these used 21 vCPU-minutes."]}}